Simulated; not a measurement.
{"material": "amorphous SiO₂/largely crystalline HfO₂ with an oxide layer of 50% Lu and 50% V", "family": "dipole layers between amorphous silica and largely crystalline hafnia", "design": {"dopant": "V", "codopant": "Lu", "share": 50}, "added_cations_1e14_per_cm2": {"Lu": 3.63, "V": 3.63}, "method": "Learned potentials made this structure. NEP89 quenched the two films, and PET-MAD relaxed them, and then, with every mass set to 25 u, melted the middle of the stack at 5000 K, held it at 3200 K for 4.5 ps, cooled it to 1400 K in 9 ps and then to 100 K, and relaxed it. r²SCAN at 500 eV (PAW, Γ point, dipole correction) then relaxed it for up to 12 steps, towards 0.12 eV/Å. Atoms tagged 0 stayed where the potentials put them, and those tagged 2 moved as one body. The undoped stacks' and crystalline oxides' values were calculated beforehand in the DFT code, with the same PAW files. A threshold shift is the vacuum step of a blank, which is the same stack with a layer of HfO₂, less this stack's.", "check_against_measurements": "This method missed its check: for six elements, differences between mean shifts were 0.32 V off, where 0.25 was allowed and predicting no change gives 0.44. That supports a large change's direction, and not its size. The other quantities are unchecked. No measured shift was compared for Lu. No measured shift was compared for V.", "limits": "There is no silicon channel, gate metal or fixed charge, and the layer was put at the interface by hand. The potentials have no explicit long-range electrostatics. PET-MAD's energies favour large dipoles more than r²SCAN's do, so it probably exaggerates differences between layers. The slab's free faces can set its gap. The melt's height is fixed by an assumed volume for each oxide, which the added thickness mostly repeats.", "note": "This is one small glass. Its step scatters from glass to glass by 0.6 to 1.2 V, depending on the layer, so only the mean of many is a prediction. A state's shares are as the DFT code divides it among the atoms, and another division would give other shares.", "zero_of_the_shifts": "The blank only adds HfO₂ to HfO₂, which should shift nothing, yet its vacuum step lies 0.26 ± 0.05 V from that of the stack with no layer, for an unknown cause. So the zero of these shifts is unsure by about that much, and those from the blank were mostly more negative than the measured ones. This layer's mean shift is negative from the blank and positive from the stack with no layer, so the calculation doesn't show which way it moves a threshold.", "threshold_shift_of_all_cells_V": {"mean": -0.132, "standard_error": 0.076, "cells": 128, "mean_from_the_stack_with_no_layer": 0.132}, "r2SCAN": {"vacuum_step_hafnia_less_silica_eV": -2.541, "slab_gap_eV": 1.245, "highest_filled_state_shares": {"O": 0.91, "Si": 0.03, "Hf": 0.0, "Lu": 0.06, "V": 0.0}, "lowest_empty_state_shares": {"O": 0.25, "Si": 0.0, "Hf": 0.03, "Lu": 0.01, "V": 0.71}, "threshold_shift_V": 1.515, "largest_force_left_eV_per_angstrom": 0.41, "dopants": {"Lu": {"effective_coordination_number": 4.61, "oxygen_bond_angstrom": 2.176, "share_of_its_oxygens_on_Si": 0.47, "share_of_its_oxygens_on_Hf": 0.33}, "V": {"effective_coordination_number": 3.93, "oxygen_bond_angstrom": 1.736, "share_of_its_oxygens_on_Si": 0.11, "share_of_its_oxygens_on_Hf": 0.67}}, "Si_O_Si_bridges": 44, "oxygens_on_one_Si": 8, "O_O_bonds": 0}, "structure_from_the_learned_potentials": {"cell_angstrom": [10.5, 10.5, 30.0], "elements": "O Si O Si O O O O O O Si O Si O O O O Si O Si O O O Si O O Si O O O O Si Si Si O O Si O Si O O O O O O O Si Si Si O Si O Si Si O Si O O O O Si O Si Si O O O O O O Si O O Hf O O O O O O O Hf O O Hf O O Hf Hf Hf Hf O O O O O Hf O O O O O Hf O Hf Hf Hf O Hf O Hf Hf O O O Hf O Hf Hf O O O O Hf O O O O O O Hf O O Hf O O Hf O O Hf Hf O O O Lu O O O O O V V Lu V O O O Lu O O O Lu O O V O O O", "tags": "100011000101101101011011100110011111000111001110001001111000010000000100112112122211122211122211212112212121122112112112212212222112221121122211111111111111111111111111", "positions_angstrom": [[1.748, 3.407, 10.397], [8.499, 0.38, 6.663], [6.005, 5.307, 8.255], [9.253, 5.872, 7.198], [6.348, 1.789, 12.36], [6.472, 3.672, 10.508], [2.183, 1.842, 8.444], [8.112, 10.235, 8.106], [0.698, 2.908, 6.523], [6.051, 9.017, 9.477], [9.8, 2.844, 7.37], [0.018, 7.639, 10.503], [1.051, 2.084, 9.62], [5.594, 0.103, 7.636], [4.932, 3.178, 17.537], [8.764, 0.68, 11.748], [1.512, 9.627, 8.112], [6.319, 8.411, 10.947], [10.091, 1.973, 8.707], [9.081, 6.938, 10.135], [4.13, 4.167, 9.418], [7.318, 10.379, 5.651], [6.801, 0.944, 10.0], [4.624, 3.444, 15.944], [6.586, 9.661, 11.962], [7.854, 5.862, 6.366], [1.434, 7.113, 6.349], [4.147, 3.35, 11.847], [2.962, 8.198, 9.998], [1.994, 0.681, 6.083], [9.397, 4.352, 7.736], [0.659, 7.936, 11.999], [10.364, 0.517, 12.103], [3.209, 4.109, 10.715], [8.152, 6.404, 13.832], [2.266, 7.79, 12.301], [5.011, 2.874, 6.448], [5.503, 6.865, 6.148], [4.252, 7.87, 6.156], [7.744, 7.661, 10.729], [0.036, 6.758, 12.944], [0.753, 1.047, 10.819], [9.069, 6.907, 8.461], [4.816, 9.271, 5.44], [0.19, 9.429, 12.29], [3.038, 5.671, 11.193], [5.809, 3.3, 12.003], [2.5, 8.381, 8.504], [2.096, 2.129, 6.839], [8.59, 2.023, 6.64], [3.394, 7.264, 11.249], [5.71, 4.23, 5.867], [5.738, 3.947, 9.131], [9.294, 5.688, 12.757], [9.044, 5.61, 11.126], [7.163, 0.647, 11.569], [9.516, 4.284, 13.46], [1.685, 7.072, 7.968], [0.053, 6.23, 6.23], [9.991, 10.393, 6.357], [1.025, 9.971, 6.582], [10.031, 5.352, 18.773], [6.66, 10.376, 8.818], [6.28, 5.552, 6.654], [3.852, 8.416, 7.622], [5.303, 1.534, 5.566], [3.381, 3.003, 6.414], [5.571, 2.79, 7.992], [1.128, 8.597, 5.754], [7.865, 3.737, 17.008], [5.718, 0.02, 6.013], [2.946, 6.941, 5.663], [8.254, 1.811, 15.119], [10.007, 1.262, 20.435], [6.416, 9.208, 22.74], [10.165, 6.397, 15.691], [4.862, 0.044, 20.873], [6.414, 3.961, 22.742], [7.946, 0.623, 20.756], [8.166, 3.635, 24.553], [8.166, 8.886, 24.553], [4.664, 5.075, 23.035], [1.115, 7.828, 20.811], [6.032, 0.551, 18.778], [1.128, 3.931, 19.174], [9.915, 9.209, 22.737], [1.172, 1.193, 24.5], [8.164, 10.324, 23.027], [1.159, 9.116, 19.255], [2.884, 1.294, 20.414], [8.243, 4.247, 18.847], [9.918, 1.234, 22.546], [4.666, 1.193, 24.5], [2.912, 3.962, 22.742], [0.727, 1.427, 16.495], [9.694, 2.811, 19.2], [4.666, 10.323, 23.028], [3.196, 0.37, 16.69], [1.163, 3.633, 24.56], [4.542, 7.779, 20.266], [4.307, 8.648, 17.121], [6.415, 6.485, 22.55], [2.914, 7.739, 24.132], [8.302, 7.885, 20.477], [2.914, 2.486, 24.127], [4.957, 4.038, 19.351], [9.915, 2.488, 24.128], [4.785, 5.386, 20.951], [0.841, 6.67, 17.31], [1.161, 8.886, 24.554], [1.165, 5.073, 23.035], [9.903, 6.675, 20.466], [10.088, 7.781, 18.593], [2.918, 1.239, 22.54], [1.107, 5.243, 20.841], [2.907, 6.47, 20.43], [4.661, 3.633, 24.556], [6.498, 6.841, 20.403], [8.375, 8.942, 18.281], [9.918, 3.958, 22.741], [8.158, 1.196, 24.497], [3.056, 4.736, 19.276], [1.171, 6.445, 24.504], [1.164, 10.325, 23.027], [6.878, 2.836, 19.69], [2.92, 6.489, 22.548], [2.914, 9.213, 22.745], [9.915, 6.485, 22.55], [8.167, 6.445, 24.506], [1.233, 2.51, 20.678], [4.78, 9.298, 18.925], [6.413, 1.235, 22.541], [4.666, 8.882, 24.553], [6.416, 7.737, 24.132], [2.368, 2.253, 18.532], [8.24, 5.309, 20.84], [9.915, 7.741, 24.129], [1.41, 4.698, 17.131], [2.919, 10.145, 19.195], [6.413, 2.488, 24.125], [8.167, 5.075, 23.033], [4.665, 6.442, 24.51], [9.922, 10.24, 19.138], [5.796, 2.608, 15.268], [7.01, 1.73, 16.829], [4.32, 4.951, 15.51], [0.163, 1.174, 13.511], [1.166, 0.038, 20.916], [2.246, 7.262, 18.699], [9.355, 8.881, 14.732], [8.851, 7.378, 15.183], [6.303, 1.249, 20.37], [2.29, 4.937, 15.205], [2.32, 1.711, 16.826], [3.052, 2.866, 15.64], [6.553, 8.345, 18.878], [5.006, 7.54, 11.449], [9.771, 0.462, 15.252], [8.044, 7.625, 16.674], [6.406, 4.277, 13.08], [1.236, 8.949, 17.044], [7.762, 3.773, 14.577], [2.908, 9.268, 14.706], [4.595, 2.438, 20.503], [2.809, 8.678, 16.162], [2.333, 6.932, 15.87], [6.471, 5.424, 18.942], [8.206, 10.433, 17.052]]}, "structure_after_r2SCAN": {"cell_angstrom": [10.5, 10.5, 30.0], "elements": "O Si O Si O O O O O O Si O Si O O O O Si O Si O O O Si O O Si O O O O Si Si Si O O Si O Si O O O O O O O Si Si Si O Si O Si Si O Si O O O O Si O Si Si O O O O O O Si O O Hf O O O O O O O Hf O O Hf O O Hf Hf Hf Hf O O O O O Hf O O O O O Hf O Hf Hf Hf O Hf O Hf Hf O O O Hf O Hf Hf O O O O Hf O O O O O O Hf O O Hf O O Hf O O Hf Hf O O O Lu O O O O O V V Lu V O O O Lu O O O Lu O O V O O O", "tags": "100011000101101101011011100110011111000111001110001001111000010000000100112112122211122211122211212112212121122112112112212212222112221121122211111111111111111111111111", "positions_angstrom": [[1.74, 3.46, 10.366], [8.499, 0.38, 6.663], [6.005, 5.307, 8.255], [9.253, 5.872, 7.198], [6.281, 1.797, 12.358], [6.463, 3.685, 10.52], [2.183, 1.842, 8.444], [8.112, 10.235, 8.106], [0.698, 2.908, 6.523], [6.071, 9.001, 9.456], [9.8, 2.844, 7.37], [0.02, 7.792, 10.501], [1.047, 2.123, 9.611], [5.594, 0.103, 7.636], [3.965, 4.122, 17.043], [8.687, 0.673, 11.628], [1.512, 9.627, 8.112], [6.315, 8.412, 10.928], [10.091, 1.973, 8.707], [9.117, 7.026, 10.106], [4.134, 4.2, 9.414], [7.318, 10.379, 5.651], [6.698, 0.962, 9.983], [3.687, 4.019, 15.405], [6.534, 9.671, 11.945], [7.854, 5.862, 6.366], [1.434, 7.113, 6.349], [4.132, 3.391, 11.831], [2.966, 8.226, 10.0], [1.994, 0.681, 6.083], [9.397, 4.352, 7.736], [0.719, 8.14, 11.958], [10.258, 0.641, 12.094], [3.202, 4.151, 10.703], [7.91, 6.675, 13.445], [2.298, 7.882, 12.291], [5.011, 2.874, 6.448], [5.503, 6.865, 6.148], [4.252, 7.87, 6.156], [7.768, 7.692, 10.72], [0.076, 6.989, 12.966], [0.716, 1.162, 10.868], [9.069, 6.907, 8.461], [4.816, 9.271, 5.44], [0.213, 9.594, 12.313], [2.995, 5.717, 11.164], [5.775, 3.32, 12.008], [2.5, 8.381, 8.504], [2.096, 2.129, 6.839], [8.59, 2.023, 6.64], [3.404, 7.284, 11.241], [5.71, 4.23, 5.867], [5.738, 3.947, 9.131], [9.271, 5.998, 12.724], [9.164, 5.706, 11.131], [7.083, 0.668, 11.536], [9.663, 4.793, 13.719], [1.685, 7.072, 7.968], [0.053, 6.23, 6.23], [9.991, 10.393, 6.357], [1.025, 9.971, 6.582], [9.115, 5.97, 18.447], [6.66, 10.376, 8.818], [6.28, 5.552, 6.654], [3.852, 8.416, 7.622], [5.303, 1.534, 5.566], [3.381, 3.003, 6.414], [5.571, 2.79, 7.992], [1.128, 8.597, 5.754], [7.0, 4.294, 16.699], [5.718, 0.02, 6.013], [2.946, 6.941, 5.663], [7.689, 2.354, 14.923], [9.081, 1.882, 20.076], [5.503, 9.872, 22.385], [9.405, 7.132, 15.432], [3.955, 0.717, 20.518], [5.5, 4.626, 22.386], [7.022, 1.285, 20.423], [7.253, 4.3, 24.197], [7.252, 9.551, 24.198], [3.75, 5.74, 22.68], [0.2, 8.487, 20.448], [5.15, 1.218, 18.419], [0.222, 4.566, 18.823], [9.001, 9.874, 22.381], [0.259, 1.857, 24.144], [7.251, 10.989, 22.671], [0.248, 9.796, 18.884], [1.985, 1.954, 20.051], [7.332, 4.883, 18.538], [9.004, 1.899, 22.19], [3.753, 1.857, 24.144], [1.999, 4.627, 22.387], [-0.233, 2.16, 16.446], [8.755, 3.452, 18.905], [3.753, 10.988, 22.672], [2.212, 1.018, 16.322], [0.25, 4.298, 24.205], [3.656, 8.461, 19.96], [3.454, 9.352, 16.782], [5.502, 7.15, 22.195], [2.001, 8.404, 23.776], [7.398, 8.507, 20.079], [2.001, 3.151, 23.772], [4.0, 4.712, 18.913], [9.002, 3.153, 23.772], [3.874, 6.039, 20.583], [0.096, 7.286, 17.014], [0.247, 9.551, 24.199], [0.252, 5.738, 22.679], [9.01, 7.312, 20.107], [9.242, 8.389, 18.224], [2.004, 1.904, 22.184], [0.194, 5.891, 20.496], [2.008, 7.165, 20.088], [3.747, 4.298, 24.2], [5.57, 7.474, 20.04], [7.48, 9.454, 17.904], [9.005, 4.623, 22.386], [7.244, 1.861, 24.142], [2.112, 5.476, 18.928], [0.258, 7.11, 24.148], [0.25, 10.99, 22.671], [5.955, 3.498, 19.364], [2.006, 7.154, 22.192], [2.0, 9.878, 22.39], [9.001, 7.149, 22.195], [7.253, 7.109, 24.15], [0.317, 3.133, 20.299], [3.892, 9.958, 18.594], [5.5, 1.9, 22.186], [3.753, 9.547, 24.198], [5.502, 8.401, 23.776], [1.626, 2.982, 18.218], [7.326, 5.948, 20.5], [9.002, 8.406, 23.774], [0.499, 5.315, 16.797], [2.02, 10.821, 18.838], [5.5, 3.152, 23.77], [7.254, 5.739, 22.677], [3.752, 7.107, 24.154], [8.971, 10.854, 18.786], [4.75, 2.906, 14.956], [6.156, 2.238, 16.363], [3.402, 5.408, 14.679], [-0.178, 1.356, 13.507], [0.252, 0.681, 20.556], [1.431, 8.044, 18.367], [8.53, 9.414, 14.302], [8.055, 7.932, 14.802], [5.384, 1.93, 20.014], [1.283, 5.605, 14.679], [1.412, 2.403, 16.523], [2.05, 3.498, 15.278], [5.634, 8.956, 18.497], [5.019, 7.529, 11.436], [9.126, 0.874, 15.158], [7.161, 8.141, 16.246], [6.385, 4.349, 13.054], [0.308, 9.655, 16.622], [7.696, 4.376, 14.594], [2.161, 9.836, 14.354], [3.698, 3.101, 20.11], [1.96, 9.348, 15.831], [1.565, 7.563, 15.626], [5.561, 6.069, 18.584], [7.316, 10.909, 16.66]]}, "run_times": ["melt and quench of 2 cells with the learned potential PET-MAD, 64 runs (168 atoms): 2,407 to 5,410 s each on 4 vCPUs (AMD EPYC, Intel Xeon).", "r²SCAN relaxation, 128 runs (168 atoms): 108 to 1,601 s each on 16 vCPUs (AMD EPYC, Intel Xeon).", "HSE06 single point, 4 runs (168 atoms): 664 to 1,218 s each on 16 vCPUs (AMD EPYC, Intel Xeon)."]}